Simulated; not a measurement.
{"formula": "GaSF", "space_group": "P3m1", "property": "relaxed structure and formation energy", "method": {"name": "r²SCAN+rVV10", "program": "dft", "known_error": "On layered crystals in our tests, it missed measured formation enthalpies by 0.08 eV per atom and volumes by 1.9% on average; but in 131 F-rich crystals, r²SCAN+rVV10, mostly without a U, made every volume smaller than the measured one, by 6% on average. Its competing phases and elements may have used any of our builds. Put on one zero, their energies agreed within 0.13 meV per atom in nine of ten, but about one magnetic run in fifty ended in another state."}, "notes": ["A learned potential took the relaxation's first steps, and DFT finished it. No distortion of lower symmetry was looked for, except any that an order of spins or orbitals brings, so the crystal may be unstable against one.", "The hull is built from a list of measured and predicted phases of these elements, in the same method. Most of those were relaxed by a learned potential and then loosely by DFT, which in a few left the potential's cell as it was.", "Our list of phases has no other structure of this formula, so none was compared.", "The gap in r²SCAN+rVV10 is typically 20 to 30% too narrow, by our tests."], "structure": {"cell": {"a": 3.634, "c": 4.999}, "sites": [["Ga", "1a", 0, 0, 0], ["S", "1b", "1/3", "2/3", 0.1831], ["F", "1a", 0, 0, 0.6484]], "relaxed_in": "r²SCAN+rVV10", "before_relaxation": {"source": "a calculated one from the Alexandria database", "space_group": "P3m1", "cell": {"a": 3.67, "c": 5.3}, "sites": [["Ga", "1a", 0, 0, 0], ["S", "1b", "1/3", "2/3", 0.1792], ["F", "1a", 0, 0, 0.6647]]}}, "values": {"formation_energy_eV_per_atom": -1.623, "energy_above_hull_meV_per_atom": 139, "cohesive_energy_eV_per_atom": 3.95, "band_gap_eV": 3.8, "gap_is_direct": false, "least_direct_gap_eV": 3.87, "density_g_per_cm3": 3.51, "volume_Å3_per_atom": 19.05, "magnetic_order": "none", "dimensions_of_bonding": 2, "is_polar": true, "nearest_neighbours_Å": {"Ga–F": 1.76, "Ga–S": 2.29}, "neighbours": {"Ga": "1 F at 1.76 Å and 3 S at 2.29 Å [GaFS₃ tetrahedron, angles 105 to 114°]", "S": "3 Ga at 2.29 Å", "F": "1 Ga at 1.76 Å"}, "shortest_distances_of_other_pairs_Å": {"Ga–Ga": 3.63}, "lowest_mixture_of_other_formulas": [{"formula": "Ga2S3", "space_group": "Cc", "share_of_atoms": 0.556, "formation_energy_eV_per_atom": -0.816, "structure_is_from": "the Materials Project"}, {"formula": "GaF3", "space_group": "R-3c", "share_of_atoms": 0.444, "formation_energy_eV_per_atom": -2.944, "structure_is_from": "the Materials Project"}], "energy_above_that_mixture_meV_per_atom": 139}, "notes_on_the_results": {"notes": ["Through its 3 S and 1 F, Ga shares corners with 6 Ga (Ga–S–Ga 105°).", "The strongest bonds, judged by their lengths, form layers, and the shortest contact between those is S–F at 3.13 Å.", "The formation energy is relative to α-Ga, orthorhombic S₈ and F₂ molecules.", "No moments survive from a start with parallel spins.", "The band gap is indirect, from H to Γ. The least direct gap lies at Γ."]}, "run_times": {"relaxation_and_ground_state": ["The learned potential PET-MAD, first guess at the structure, which DFT may not use (3 atoms): 11 s on 4 vCPUs (AMD EPYC).", "r²SCAN+rVV10 single point (3 atoms, 240 k-points, spin-polarised): 9 s on 4 vCPUs (AMD EPYC).", "r²SCAN+rVV10 relaxation, 2 runs (3 atoms): 9 s (240 k-points, 7 steps) and 10 s (800 k-points, 2 steps) on 4 vCPUs (AMD EPYC).", "r²SCAN+rVV10 single point with band energies, 2 runs (3 atoms, 240 k-points): 7 s (bands at 36 k-points) and 8 s (bands at 118 k-points) on 4 vCPUs (AMD EPYC).", "Together these used 3.6 vCPU-minutes."]}}